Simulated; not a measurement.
{"formula": "LuTaB4", "space_group": "Immm", "property": "relaxed structure and formation energy", "method": {"name": "r²SCAN", "program": "dft", "known_error": "On alloys and other crystals with few anions or none in our tests, it missed measured formation enthalpies by 0.05 eV per atom and volumes by 1.5% on average. Its competing phases and elements may have used any of our builds. Put on one zero, their energies agreed within 0.13 meV per atom in nine of ten, but about one magnetic run in fifty ended in another state."}, "notes": ["A learned potential took the relaxation's first steps, and DFT finished it. No distortion of lower symmetry was looked for, except any that an order of spins or orbitals brings, so the crystal may be unstable against one.", "The values with spin–orbit coupling rest on a further run, with no atom moved. All the others leave it out.", "The hull is built from a list of measured and predicted phases of these elements, in the same method. Most of those were relaxed by a learned potential and then loosely by DFT, which in a few left the potential's cell as it was.", "In our tests the cohesive energies of 22 transition metals missed by 0.4 eV per atom on average, and a compound carries its elements' errors in proportion.", "The states at the Fermi level are averaged over about 0.1 eV.", "The formation energy is relative to hcp Lu (ferromagnetic in r²SCAN, unlike the real metal; the moments lower that metal by about 25 meV per Lu atom), bcc Ta and α-rhombohedral B."], "structure": {"cell": {"a": 3.134, "b": 5.423, "c": 6.94}, "sites": [["Lu", "2a", 0, 0, 0], ["Ta", "2c", 0.5, 0.5, 0], ["B", "8l", 0, 0.3348, 0.2498]], "relaxed_in": "r²SCAN", "before_relaxation": {"source": "a calculated one from the Alexandria database", "space_group": "Immm", "cell": {"a": 3.146, "b": 5.448, "c": 6.991}, "sites": [["Lu", "2a", 0, 0, 0], ["Ta", "2c", 0.5, 0.5, 0], ["B", "8l", 0, 0.3353, 0.2493]]}}, "values": {"formation_energy_eV_per_atom": -0.843, "energy_above_hull_meV_per_atom": 23, "cohesive_energy_eV_per_atom": 7.02, "band_gap_eV": 0.0, "states_at_fermi_level_per_eV_per_atom": 0.12, "unenhanced_sommerfeld_coefficient_mJ_per_K2_per_mol_of_atoms": 0.28, "density_g_per_cm3": 11.24, "volume_Å3_per_atom": 9.83, "magnetic_order": "none", "formation_energy_with_spin_orbit_eV_per_atom": -0.845, "band_gap_with_spin_orbit_eV": 0.0, "states_at_fermi_level_with_spin_orbit_per_eV_per_atom": 0.11, "dimensions_of_bonding": 3, "is_polar": false, "nearest_neighbours_Å": {"B–B": 1.79, "Lu–B": 2.5, "Ta–B": 2.5}, "neighbours": {"Lu": "12 B (8 at 2.50 and 4 at 2.51 Å), 6 Ta (4 at 3.13 and 2 at 3.47 Å) and 2 Lu at 3.13 Å", "Ta": "12 B (8 at 2.50 and 4 at 2.51 Å), 6 Lu (4 at 3.13 and 2 at 3.47 Å) and 2 Ta at 3.13 Å", "B": "3 B (1 at 1.79 and 2 at 1.82 Å), 3 Ta (2 at 2.50 and 1 at 2.51 Å) and 3 Lu (2 at 2.50 and 1 at 2.51 Å)"}, "lowest_mixture_of_other_formulas": [{"formula": "Lu2TaB6", "space_group": "P6/mmm", "share_of_atoms": 0.5, "formation_energy_eV_per_atom": -0.841, "structure_is_by_analogy": true}, {"formula": "LuTa2B6", "space_group": "P6/mmm", "share_of_atoms": 0.5, "formation_energy_eV_per_atom": -0.818, "structure_is_from": "our own calculations"}], "energy_above_that_mixture_meV_per_atom": -13}, "notes_on_the_results": {"notes": ["The crystal lies 23 meV per atom above another structure of this formula, one from our own calculations in space group P6/mmm. That structure has a formation energy of −0.865 eV per atom and 9.9 Å³ per atom, and is listed with 6 atoms in its primitive cell. On its own mesh of k-points, that structure's gap is zero in r²SCAN.", "The relaxed crystal is itself among the listed phases, one from Alexandria.", "No lower state came from starting with parallel spins.", "Its electrons could fill whole bands, but these overlap the next by at least 1.17 eV."]}, "run_times": {"relaxation_and_ground_state": ["The learned potential PET-MAD, first guess at the structure, which DFT may not use (6 atoms): 13 s on 4 vCPUs (AMD EPYC).", "r²SCAN single point, 5 runs (6 atoms): from 3 s (540 k-points, light settings) to 11 s (540 k-points, spin-polarised, light settings) on 4 vCPUs, summing to 32 s.", "r²SCAN relaxation, 2 runs (6 atoms): 16 s (720 k-points, 6 steps) and 20 s (1,536 k-points, 4 steps) on 4 vCPUs (Intel Xeon).", "r²SCAN single point with band energies (6 atoms, 800 k-points, bands at 573 k-points): 14 s on 4 vCPUs (Intel Xeon 6975P-C).", "r²SCAN single point with density of states (6 atoms, 360 k-points, 2,880-point k-mesh for the density of states): 13 s on 4 vCPUs (Intel Xeon Platinum 8488C).", "r²SCAN+SOC single point with density of states (6 atoms, 360 k-points, 2,880-point k-mesh for the density of states): 19 s on 16 vCPUs (Intel Xeon).", "Together these used 12 vCPU-minutes."]}}